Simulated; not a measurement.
{"formula": "CsSbS2", "space_group": "P2_1/c", "property": "relaxed structure and formation energy", "method": {"name": "r²SCAN+rVV10", "program": "dft", "known_error": "On compounds with a large volume per atom in our tests, it missed measured formation enthalpies by 0.06 eV per atom and volumes by 1.7% on average. Its competing phases and elements may have used any of our builds. Put on one zero, their energies agreed within 0.13 meV per atom in nine of ten, but about one magnetic run in fifty ended in another state."}, "notes": ["A learned potential took the relaxation's first steps, and DFT finished it. No distortion of lower symmetry was looked for, except any that an order of spins or orbitals brings, so the crystal may be unstable against one.", "The values with spin–orbit coupling rest on a further run, with no atom moved. All the others leave it out.", "The hull is built from a list of measured and predicted phases of these elements, in the same method. Most of those were relaxed by a learned potential and then loosely by DFT, which in a few left the potential's cell as it was.", "A label such as S1 counts that element's sites, in the structure's order.", "The formation energy is relative to bcc Cs, rhombohedral Sb and orthorhombic S₈.", "The gap in r²SCAN+rVV10 is typically 20 to 30% too narrow, by our tests."], "caution": "Some of these results are doubtful; see the notes after them.", "values": {"formation_energy_eV_per_atom": -0.892, "energy_above_hull_meV_per_atom": 0, "cohesive_energy_eV_per_atom": 3.32, "band_gap_eV": 2.15, "gap_is_direct": false, "least_direct_gap_eV": 2.33, "density_g_per_cm3": 4.12, "volume_Å3_per_atom": 32.13, "magnetic_order": "none", "formation_energy_with_spin_orbit_eV_per_atom": -0.887, "band_gap_with_spin_orbit_eV": 2.13, "least_direct_gap_with_spin_orbit_eV": 2.3, "dimensions_of_bonding": 3, "is_polar": false, "nearest_neighbours_Å": {"Sb–S": 2.39, "Cs–S": 3.55}, "neighbours": {"Cs": "8 S at 3.55 to 3.92 Å and 1 Sb at 3.81 Å [1 more S at 4.36 Å]", "Sb": "4 S (3 at 2.39 to 2.63 and 1 at 2.99 Å) [SbS₄, with angles of 87 to 175°]", "S1": "2 Sb at 2.46 and 2.63 Å (100° apart) and 4 Cs at 3.55 to 3.65 Å", "S2": "2 Sb at 2.39 and 2.99 Å (93° apart) and 4 Cs at 3.59 to 3.92 Å"}, "shortest_distances_of_other_pairs_Å": {"Sb–Sb": 3.91}, "lowest_mixture_of_other_formulas": [{"formula": "Cs2Sb4S7", "space_group": "P2_1/c", "share_of_atoms": 0.5, "formation_energy_eV_per_atom": -0.687, "structure_is_from": "the Materials Project"}, {"formula": "Cs3SbS4", "space_group": "Pnma", "share_of_atoms": 0.462, "formation_energy_eV_per_atom": -1.135, "structure_is_from": "the Materials Project"}, {"formula": "Sb", "share_of_atoms": 0.038}], "energy_above_that_mixture_meV_per_atom": -24}, "measured": ["Measured at an unlisted temperature: a = 7.715 Å, b = 9.784 Å, c = 7.059 Å and β = 101.44° (Doklady Akademii Nauk SSSR 251, 603, 1980; COD 1530125). The relaxed volume is 1.6% smaller. In the measured cell, the relaxed fractional coordinates put every atom within 0.09 Å of its measured place.", "Measured: volume 32.64 Å³/atom (diffraction)."], "structure": {"cell": {"a": 7.539, "b": 9.802, "c": 7.121, "beta": 102.32}, "sites": [["Cs", "4e", 0.1564, 0.0688, 0.2896], ["Sb", "4e", 0.4059, 0.6675, 0.3617], ["S", "4e", 0.1849, 0.7452, 0.547], ["S", "4e", 0.3174, 0.0655, 0.8019]], "relaxed_in": "r²SCAN+rVV10", "before_relaxation": {"source": "a measured one from the Crystallography Open Database", "space_group": "P2_1/c", "cell": {"a": 7.715, "b": 9.784, "c": 7.059, "beta": 101.44}, "sites": [["Cs", "4e", 0.1556, 0.0738, 0.2877], ["Sb", "4e", 0.3987, 0.6651, 0.3505], ["S", "4e", 0.1885, 0.7451, 0.5447], ["S", "4e", 0.3118, 0.0662, 0.8022]]}}, "notes_on_the_results": {"notes": ["Through its 4 S, Sb shares an edge with 1 Sb, and corners with 2 Sb (Sb–S–Sb 100°). That count leaves out Cs.", "Another structure of this formula, one built by analogy with a form of RbSbS₂, in space group P-1, lies 4 meV per atom below the crystal, which counts as a tie, and has nearly the same volume.", "No moments survive from a start with parallel spins.", "The band gap is indirect, from a point near k = (0.05, 0, 0.34) to a point near k = (0.33, 0, 0). The least direct gap lies at a point near k = (0.26, 0.27, 0.04). Here k is in the reciprocal axes of the conventional cell."]}, "run_times": {"relaxation_and_ground_state": ["r²SCAN+rVV10 single point, 2 runs (16 atoms): 16 s (90 k-points) and 18 s (20 k-points, spin-polarised) on 16 vCPUs (Intel Xeon).", "r²SCAN+rVV10 single point (16 atoms, 12 k-points): 16 s on 4 vCPUs (Intel Xeon).", "r²SCAN+rVV10 relaxation (16 atoms, 20 k-points, 9 steps): 16 s on 16 vCPUs (Intel Xeon).", "r²SCAN+rVV10 single point with band energies, 3 runs (16 atoms, 20 k-points): from 7 s (bands at 15 k-points) to 27 s (bands at 66 k-points) on 16 vCPUs (Intel Xeon), summing to 44 s.", "r²SCAN+rVV10+SOC single point with band energies (16 atoms, 12 k-points, bands at 15 k-points): 14 s on 16 vCPUs (Intel Xeon).", "Together these used 30 vCPU-minutes."]}}